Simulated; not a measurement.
{"formula": "Ni7Pd", "space_group": "Fm-3m", "property": "magnetic moments under pressure", "method": {"name": "r²SCAN, from cells of slightly less and more volume with the shape and atoms relaxed, at 0 K", "program": "dft", "known_error": "In our tests of r²SCAN on three strongly magnetic metals, the net moment's fall with pressure was within 12% of the measured one in two of them, but three times too small in YFe₂, and in 29 crystals whose d ln m/d ln V was 1 or more, another meta-GGA found no magnetic order in half, and typically differed by a factor of two in the rest."}, "notes": ["The remaining notes are on the crystal's structure and ground state.", "r²SCAN can give a metal moments that are too large, or that the real one lacks, and can choose the wrong order."], "caution": "Some of these results are doubtful; see the notes after them.", "values": {"log_moment_slope_with_log_volume": 0.55, "hydrostatic_bulk_modulus_GPa": 195}, "structure": {"cell": {"a": 7.1}, "sites": [["Ni", "4a", 0, 0, 0], ["Ni", "24d", 0, 0.25, 0.25], ["Pd", "4b", 0.5, 0.5, 0.5]], "relaxed_in": "r²SCAN", "starting_structure": "a calculated one from the Alexandria database"}, "ground_state": {"method": "r²SCAN", "program": "dft", "energy_above_hull_meV_per_atom": 41, "magnetic_order": "ferromagnetic"}, "notes_on_the_results": {"notes": ["With 2% less and more volume (steps of 0.02 in ln V), and the shape and atoms relaxed, in the same magnetic order, the pressure changes by +4.14 and −3.66 GPa, which is a bulk modulus of 195 GPa.", "The integral of the spin density's size, which is 0.87 μB per atom, changes by −0.99% when squeezed and by +1.20% when stretched, so d ln m/d ln V is 0.55. The net moment changes by −0.035 and +0.048 μB per formula unit.", "Its elastic constants didn't settle whether the structure is mechanically stable, and these results are for it with its symmetry kept."]}, "run_times": {"this_property": ["r²SCAN relaxation in a fixed cell, 3 runs (8 atoms, 1,024 k-points, spin-polarised, 1 step): 10 to 13 s each on 16 vCPUs (AMD EPYC), summing to 36 s."]}}